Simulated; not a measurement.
{"material": "IrSn₂ on SiGe(001)", "family": "metallic compounds on silicon and germanium", "design": {"semiconductor": "SiGe", "face": "(001)", "contact": "IrSn2"}, "name": "IrSn₂ on SiGe(001)", "semiconductor": "SiGe", "semiconductor_face": "(001)", "contact": "IrSn2", "contact_structure": "relaxed from COD 9009019", "contact_space_group": "Fm-3m", "spin": "none, so any magnetic order is left out", "terminating_element": null, "segregated_element": null, "method": "Periodic cells of alternating semiconductor and contact, each with two interfaces and its own orientation of the contact, which takes the strain. The learned potential PET-MAD chose each cell's endings and arrangement. Our DFT code then relaxed all but the semiconductor's middle in r²SCAN (PAW, 480 eV). A barrier joins r²SCAN's Fermi level to the bulk's HSE06 band edges through the electrostatic potential in that middle, with spin–orbit coupling in the valence edge. It and the interface energy are means of the cell's two interfaces. The interface energy is against the bulk semiconductor and the strained contact, whose strain energy is the learned potential's, at the chemical potentials given, which are in the middle of any range that is left free, and against the pure element for any added atoms. That with no reservoir has each cell at the potentials that favour it least, of those that the two crystals allow. A relaxation has settled once its forces are under 0.12 eV/Å and the next step promises under 0.03 eV, or once they are under 0.35 eV/Å and two steps have gained under 0.03 eV.", "check_against_measurements": {"summary": "This method failed its comparison with measurements on such contacts. Against published barriers of 12 compound contacts on Si and Ge, half of them sputtered nitrides and most with one reading, it was 0.30 eV off (root mean square). The difference between two contacts was 0.36 eV off, which is worse than the 0.26 eV of predicting none, and had the right sign in only 7 of 18 pairs that differ by 0.2 eV or more. Three of the nitrides, including the worst miss, had an amorphous layer at the interface, which the calculation lacks, but it fails without them too. SiGe and interface energies are unchecked. So these values are this method's, and aren't known to be a real contact's.", "properties": {}}, "notes": ["every interface is clean and at 0 K; the search lets the outer 3 to 4 Å of each crystal mix, which for a reactive metal can take up most or all of the contact, as that may be only 11 Å thick", "the search is short and can miss the lowest arrangement, and the barriers have no image lowering or band bending", "the k-mesh is shifted to leave out the zone's centre, so states at a band's very edge aren't sampled; a negative barrier means that the Fermi level lies in the band, and its size is rough", "VASP supplied the band edges' small steps from the k-mesh to the true extrema, and the spin–orbit shift", "SiGe is an ordered crystal, which stands for the alloy with equal parts"], "caution": "Some of these results are doubtful; see the notes after them.", "electron_barrier_eV": 0.84, "hole_barrier_eV": 0.19, "hse06_band_gap_eV": 1.03, "interface_energy_J_per_m2": 0.7, "interface_energy_with_no_reservoir_J_per_m2": 0.82, "values_are": "means over the cells", "cells_without_a_result": 0, "barrier_standard_error_eV": 0.08, "barrier_standard_error_is": "from the 0.14 eV by which such a contact's cells usually scatter", "chemical_potentials_against_the_elements_eV": {"Si": 0.01, "Ge": 0.01, "Ir": -0.58, "Sn": -0.28}, "cells": [{"contact_face": "(111)", "contact_strains_percent": [4.5, 0.6], "area_angstrom2": 92.2, "formula": "Ge52Ir25Si55Sn40", "electron_barrier_eV": 0.74, "hole_barrier_eV": 0.29, "interface_energy_J_per_m2": 0.59, "rough_electron_barriers_at_the_semiconductors_upper_and_lower_faces_from_the_field_in_its_middle_eV": [0.85, 0.63], "k_mesh": [4, 2, 1], "largest_force_eV_per_angstrom": 0.099, "relaxation_settled": true, "thickest_mixed_layer_angstrom": 0.0, "contact_atoms": 65, "contact_atoms_over_3.6_angstrom_from_the_semiconductors": 45, "structure_from_the_learned_potential": {"lattice_angstrom": [[-7.841, 0.0, 0.0], [-3.921, -11.762, 0.0], [2.389, 1.989, 39.695]], "species": ["Sn", "Sn", "Sn", "Sn", "Sn", "Sn", "Sn", "Sn", "Sn", "Sn", "Ir", "Ir", "Ir", "Ir", "Ir", "Si", "Si", "Si", "Si", "Si", "Ge", "Ge", "Ge", "Ge", "Ge", "Si", "Ge", "Si", "Si", "Si", "Si", "Si", "Si", "Ge", "Ge", "Ge", "Ge", "Ge", "Ge", "Si", "Si", "Si", "Si", "Si", "Si", "Ge", "Ge", "Ge", "Ge", "Ge", "Ge", "Si", "Si", "Si", "Si", "Si", "Si", "Ge", "Ge", "Ge", "Ge", "Ge", "Ge", "Si", "Si", "Si", "Si", "Si", "Si", "Ge", "Ge", "Ge", "Ge", "Ge", "Ge", "Si", "Si", "Si", "Si", "Si", "Si", "Ge", "Ge", "Ge", "Ge", "Ge", "Ge", "Si", "Si", "Si", "Si", "Si", "Si", "Ge", "Ge", "Ge", "Ge", "Ge", "Ge", "Si", "Si", "Si", "Si", "Si", "Si", "Ge", "Ge", "Ge", "Ge", "Ge", "Ge", "Si", "Si", "Si", "Si", "Si", "Si", "Ge", "Ge", "Ge", "Ge", "Si", "Ir", "Ir", "Ir", "Ir", "Ir", "Sn", "Sn", "Sn", "Sn", "Sn", "Sn", "Sn", "Sn", "Sn", "Sn", "Ir", "Ir", "Ir", "Ir", "Ir", "Sn", "Sn", "Sn", "Sn", "Sn", "Sn", "Sn", "Sn", "Sn", "Sn", "Ir", "Ir", "Ir", "Ir", "Ir", "Sn", "Sn", "Sn", "Sn", "Sn", "Sn", "Sn", "Sn", "Sn", "Sn", "Ir", "Ir", "Ir", "Ir", "Ir"], "cartesian_positions_angstrom": [[-8.419, -3.9, -15.558], [-4.573, -1.586, -15.431], [-4.479, -11.07, -15.461], [-4.493, -6.342, -15.403], [-8.42, -8.606, -15.422], [-1.892, -1.71, -13.706], [-9.517, -6.044, -13.629], [-5.912, -4.04, -13.548], [-5.734, -8.905, -13.556], [-9.716, -10.876, -13.478], [-4.5, -1.658, -12.688], [-8.445, -8.38, -12.666], [-4.435, -6.29, -12.653], [-4.658, -11.263, -12.658], [-8.493, -3.753, -12.479], [-7.044, -1.598, -12.332], [-3.23, -3.921, -12.252], [-6.786, -6.757, -12.127], [-2.906, -8.011, -12.082], [-7.012, -11.614, -11.929], [-7.834, -9.726, -10.611], [-3.892, -9.628, -10.528], [-7.824, -5.376, -10.414], [-4.007, -2.408, -10.353], [-3.959, -5.451, -10.339], [-7.861, -2.818, -10.324], [-0.298, -0.345, -10.405], [-5.898, -9.638, -9.139], [-1.967, -1.99, -9.098], [-9.752, -9.905, -9.133], [-9.778, -5.866, -9.089], [-5.972, -2.175, -8.981], [-5.901, -5.696, -8.948], [-5.905, -11.698, -7.722], [-9.778, -7.892, -7.728], [-5.9, -0.075, -7.704], [-5.883, -7.758, -7.667], [-1.953, -3.939, -7.614], [-5.863, -3.922, -7.415], [-7.847, -7.833, -6.269], [-7.874, -3.921, -6.187], [-3.9, -7.834, -6.285], [-3.867, -3.92, -6.181], [-3.941, -0.009, -6.281], [-0.021, 0.0, -6.289], [-7.841, -5.881, -4.852], [-7.841, -1.96, -4.852], [-3.921, -5.881, -4.852], [-3.921, -1.96, -4.852], [-7.841, -9.802, -4.852], [-3.921, -9.802, -4.852], [-5.881, -9.802, -3.465], [-5.881, -5.881, -3.465], [-9.802, -9.802, -3.465], [-1.96, -5.881, -3.465], [-1.96, -1.96, -3.465], [-5.881, -1.96, -3.465], [-5.881, -7.841, -2.079], [-5.881, -3.921, -2.079], [-9.802, -7.841, -2.079], [-1.96, -3.921, -2.079], [-5.881, -11.762, -2.079], [-9.802, -11.762, -2.079], [-3.921, -11.762, -0.693], [-3.921, -7.841, -0.693], [-7.841, -11.762, -0.693], [-7.841, -7.841, -0.693], [-7.841, -3.921, -0.693], [-3.921, -3.921, -0.693], [-3.921, -9.802, 0.693], [-3.921, -5.881, 0.693], [-7.841, -9.802, 0.693], [-7.841, -5.881, 0.693], [-7.841, -1.96, 0.693], [-3.921, -1.96, 0.693], [-5.881, -1.96, 2.079], [-9.802, -9.802, 2.079], [-1.96, -1.96, 2.079], [-5.881, -9.802, 2.079], [-5.881, -5.881, 2.079], [-1.96, -5.881, 2.079], [-9.802, -11.762, 3.465], [-9.802, -7.841, 3.465], [-5.881, -11.762, 3.465], [-5.881, -7.841, 3.465], [-5.881, -3.921, 3.465], [-1.96, -3.921, 3.465], [-3.921, -3.921, 4.852], [-7.841, -11.762, 4.852], [-7.841, -3.921, 4.852], [-3.921, -11.762, 4.852], [-3.921, -7.841, 4.852], [-7.841, -7.841, 4.852], [-3.87, -1.962, 6.166], [-7.829, -9.806, 6.29], [-7.864, -1.962, 6.165], [-3.94, -9.814, 6.284], [-3.909, -5.878, 6.29], [-7.859, -5.871, 6.284], [-5.866, -1.963, 7.417], [-1.944, -1.965, 7.579], [-5.889, -5.813, 7.682], [-9.811, -9.873, 7.683], [-9.803, -5.942, 7.754], [-5.882, -9.748, 7.756], [-5.848, -0.182, 8.94], [-5.846, -3.746, 8.941], [-1.93, -0.05, 9.038], [-1.93, -3.883, 9.039], [-5.921, -7.704, 9.132], [-9.843, -7.987, 9.134], [-3.862, -0.744, 10.309], [-3.86, -3.187, 10.312], [-7.788, -0.597, 10.327], [-7.789, -3.334, 10.328], [-7.872, -8.006, 10.566], [-3.954, -7.686, 10.569], [-4.894, -9.557, 11.8], [-8.811, -6.138, 11.804], [-8.88, -11.139, 12.016], [-4.96, -4.557, 12.019], [-0.824, -1.963, 12.225], [-3.294, -1.963, 12.415], [-7.363, -9.206, 12.553], [-3.442, -6.482, 12.554], [-11.383, -11.548, 12.56], [-7.461, -4.14, 12.563], [-10.05, -8.812, 13.419], [-6.127, -6.881, 13.421], [-5.919, -1.964, 13.446], [-2.25, -4.212, 13.536], [-6.172, -11.478, 13.535], [-11.245, -11.356, 15.303], [-7.323, -4.327, 15.307], [-3.454, -6.612, 15.342], [-7.375, -9.069, 15.341], [-3.403, -1.961, 15.389], [-9.995, -8.978, 16.165], [-6.074, -6.7, 16.166], [-2.116, -4.283, 16.234], [-6.007, -1.961, 16.179], [-6.037, -11.396, 16.231], [-4.772, -4.332, 17.076], [-0.781, -1.96, 17.066], [-8.697, -11.35, 17.067], [-4.768, -9.03, 17.052], [-8.688, -6.65, 17.056], [-9.945, -9.0, 18.907], [-6.024, -6.67, 18.909], [-2.097, -4.31, 18.947], [-6.012, -1.96, 18.92], [-6.025, -11.371, 18.941], [-8.649, -11.354, 19.781], [-4.732, -9.007, 19.788], [-8.646, -6.663, 19.796], [-4.727, -4.324, 19.798], [-0.809, -1.962, 19.788], [-3.436, -6.677, 20.672], [-7.353, -4.308, 20.658], [-3.448, -1.964, 20.671], [-11.287, -11.366, 20.625], [-7.356, -8.997, 20.673], [-8.612, -11.335, 22.485], [-4.708, -9.02, 22.531], [-8.612, -6.643, 22.533], [-4.674, -4.345, 22.525], [-0.838, -1.96, 22.512], [-3.43, -1.975, 23.418], [-11.277, -11.388, 23.333], [-7.314, -8.972, 23.428], [-3.39, -6.702, 23.411], [-7.319, -4.26, 23.378]]}, "structure_relaxed_in_r2scan": {"lattice_angstrom": [[-7.841, 0.0, 0.0], [-3.921, -11.762, 0.0], [2.399, 2.034, 39.659]], "species": ["Sn", "Sn", "Sn", "Sn", "Sn", "Sn", "Sn", "Sn", "Sn", "Sn", "Ir", "Ir", "Ir", "Ir", "Ir", "Si", "Si", "Si", "Si", "Si", "Ge", "Ge", "Ge", "Ge", "Ge", "Si", "Ge", "Si", "Si", "Si", "Si", "Si", "Si", "Ge", "Ge", "Ge", "Ge", "Ge", "Ge", "Si", "Si", "Si", "Si", "Si", "Si", "Ge", "Ge", "Ge", "Ge", "Ge", "Ge", "Si", "Si", "Si", "Si", "Si", "Si", "Ge", "Ge", "Ge", "Ge", "Ge", "Ge", "Si", "Si", "Si", "Si", "Si", "Si", "Ge", "Ge", "Ge", "Ge", "Ge", "Ge", "Si", "Si", "Si", "Si", "Si", "Si", "Ge", "Ge", "Ge", "Ge", "Ge", "Ge", "Si", "Si", "Si", "Si", "Si", "Si", "Ge", "Ge", "Ge", "Ge", "Ge", "Ge", "Si", "Si", "Si", "Si", "Si", "Si", "Ge", "Ge", "Ge", "Ge", "Ge", "Ge", "Si", "Si", "Si", "Si", "Si", "Si", "Ge", "Ge", "Ge", "Ge", "Si", "Ir", "Ir", "Ir", "Ir", "Ir", "Sn", "Sn", "Sn", "Sn", "Sn", "Sn", "Sn", "Sn", "Sn", "Sn", "Ir", "Ir", "Ir", "Ir", "Ir", "Sn", "Sn", "Sn", "Sn", "Sn", "Sn", "Sn", "Sn", "Sn", "Sn", "Ir", "Ir", "Ir", "Ir", "Ir", "Sn", "Sn", "Sn", "Sn", "Sn", "Sn", "Sn", "Sn", "Sn", "Sn", "Ir", "Ir", "Ir", "Ir", "Ir"], "cartesian_positions_angstrom": [[-8.377, -4.001, -15.409], [-4.578, -1.687, -15.415], [-4.492, -11.129, -15.409], [-4.518, -6.428, -15.404], [-8.452, -8.692, -15.399], [-1.916, -1.772, -13.684], [-9.664, -6.104, -13.552], [-5.818, -4.193, -13.491], [-5.816, -9.027, -13.564], [-9.72, -10.98, -13.519], [-4.568, -1.718, -12.699], [-8.574, -8.513, -12.698], [-4.668, -6.655, -12.717], [-4.748, -11.34, -12.612], [-8.524, -3.808, -12.378], [-7.074, -1.678, -12.365], [-3.098, -3.68, -11.86], [-6.943, -6.926, -12.079], [-3.003, -8.201, -12.127], [-7.058, -11.666, -11.87], [-7.9, -9.747, -10.605], [-3.946, -9.683, -10.484], [-7.821, -5.479, -10.401], [-3.989, -1.977, -10.272], [-3.98, -5.635, -10.541], [-7.795, -2.84, -10.314], [-0.223, -0.405, -10.411], [-5.958, -9.62, -9.122], [-1.914, -1.938, -9.06], [-9.794, -9.887, -9.082], [-9.829, -5.922, -9.145], [-5.959, -2.116, -8.896], [-5.854, -5.691, -8.986], [-5.887, -11.651, -7.694], [-9.799, -7.874, -7.705], [-5.91, -0.036, -7.638], [-5.893, -7.734, -7.671], [-1.943, -3.976, -7.666], [-5.808, -3.937, -7.432], [-7.852, -7.826, -6.268], [-7.85, -3.926, -6.217], [-3.919, -7.831, -6.28], [-3.834, -3.918, -6.182], [-3.928, -0.011, -6.266], [-0.024, 0.011, -6.252], [-7.841, -5.881, -4.852], [-7.841, -1.96, -4.852], [-3.921, -5.881, -4.852], [-3.921, -1.96, -4.852], [-7.841, -9.802, -4.852], [-3.921, -9.802, -4.852], [-5.881, -9.802, -3.465], [-5.881, -5.881, -3.465], [-9.802, -9.802, -3.465], [-1.96, -5.881, -3.465], [-1.96, -1.96, -3.465], [-5.881, -1.96, -3.465], [-5.881, -7.841, -2.079], [-5.881, -3.921, -2.079], [-9.802, -7.841, -2.079], [-1.96, -3.921, -2.079], [-5.881, -11.762, -2.079], [-9.802, -11.762, -2.079], [-3.921, -11.762, -0.693], [-3.921, -7.841, -0.693], [-7.841, -11.762, -0.693], [-7.841, -7.841, -0.693], [-7.841, -3.921, -0.693], [-3.921, -3.921, -0.693], [-3.921, -9.802, 0.693], [-3.921, -5.881, 0.693], [-7.841, -9.802, 0.693], [-7.841, -5.881, 0.693], [-7.841, -1.96, 0.693], [-3.921, -1.96, 0.693], [-5.881, -1.96, 2.079], [-9.802, -9.802, 2.079], [-1.96, -1.96, 2.079], [-5.881, -9.802, 2.079], [-5.881, -5.881, 2.079], [-1.96, -5.881, 2.079], [-9.802, -11.762, 3.465], [-9.802, -7.841, 3.465], [-5.881, -11.762, 3.465], [-5.881, -7.841, 3.465], [-5.881, -3.921, 3.465], [-1.96, -3.921, 3.465], [-3.921, -3.921, 4.852], [-7.841, -11.762, 4.852], [-7.841, -3.921, 4.852], [-3.921, -11.762, 4.852], [-3.921, -7.841, 4.852], [-7.841, -7.841, 4.852], [-3.855, -1.961, 6.163], [-7.829, -9.805, 6.287], [-7.865, -1.96, 6.174], [-3.94, -9.814, 6.276], [-3.91, -5.876, 6.287], [-7.862, -5.868, 6.275], [-5.85, -1.962, 7.405], [-1.947, -1.96, 7.59], [-5.896, -5.811, 7.668], [-9.815, -9.871, 7.669], [-9.8, -5.946, 7.737], [-5.878, -9.735, 7.738], [-5.818, -0.182, 8.937], [-5.82, -3.741, 8.938], [-1.913, -0.027, 9.044], [-1.912, -3.895, 9.045], [-5.926, -7.692, 9.13], [-9.852, -7.988, 9.128], [-3.832, -0.73, 10.335], [-3.831, -3.187, 10.332], [-7.767, -0.575, 10.322], [-7.766, -3.343, 10.326], [-7.886, -7.99, 10.56], [-3.962, -7.684, 10.567], [-4.93, -9.569, 11.765], [-8.849, -6.108, 11.763], [-8.919, -11.042, 11.943], [-4.985, -4.624, 11.952], [-0.802, -1.961, 12.205], [-3.252, -1.959, 12.396], [-7.358, -9.205, 12.541], [-3.428, -6.459, 12.544], [-11.359, -11.506, 12.544], [-7.423, -4.184, 12.546], [-10.068, -8.812, 13.426], [-6.17, -6.827, 13.421], [-5.926, -1.948, 13.439], [-2.228, -4.206, 13.541], [-6.155, -11.46, 13.53], [-11.259, -11.351, 15.284], [-7.334, -4.29, 15.292], [-3.468, -6.623, 15.308], [-7.393, -9.023, 15.304], [-3.425, -1.944, 15.338], [-10.01, -8.977, 16.15], [-6.088, -6.651, 16.137], [-2.136, -4.281, 16.206], [-6.046, -1.942, 16.178], [-6.069, -11.352, 16.189], [-4.788, -4.31, 17.067], [-0.817, -1.939, 17.065], [-8.718, -11.337, 17.06], [-4.797, -9.016, 17.044], [-8.708, -6.63, 17.056], [-9.954, -9.001, 18.893], [-6.034, -6.664, 18.895], [-2.102, -4.314, 18.934], [-6.023, -1.966, 18.922], [-6.034, -11.377, 18.925], [-8.659, -11.361, 19.767], [-4.748, -9.003, 19.762], [-8.652, -6.674, 19.793], [-4.736, -4.313, 19.782], [-0.809, -1.969, 19.786], [-3.444, -6.681, 20.648], [-7.358, -4.326, 20.664], [-3.44, -1.973, 20.658], [-11.288, -11.364, 20.625], [-7.366, -9.02, 20.655], [-8.604, -11.404, 22.471], [-4.706, -9.074, 22.497], [-8.604, -6.688, 22.51], [-4.675, -4.37, 22.501], [-0.784, -1.988, 22.503], [-3.386, -2.02, 23.407], [-11.25, -11.437, 23.35], [-7.316, -9.055, 23.406], [-3.411, -6.739, 23.389], [-7.309, -4.301, 23.408]]}}, {"contact_face": "(110)", "contact_strains_percent": [6.7, 0.6], "area_angstrom2": 92.2, "formula": "Ge54Ir21Si54Sn42", "electron_barrier_eV": 0.84, "hole_barrier_eV": 0.19, "interface_energy_J_per_m2": 0.63, "k_mesh": [4, 2, 1], "largest_force_eV_per_angstrom": 0.035, "relaxation_settled": true, "thickest_mixed_layer_angstrom": 0.0, "contact_atoms": 63, "contact_atoms_over_3.6_angstrom_from_the_semiconductors": 45, "structure_from_the_learned_potential": {"lattice_angstrom": [[7.841, 0.0, 0.0], [0.0, 11.762, 0.0], [-0.007, -1.969, 40.824]], "species": ["Sn", "Sn", "Sn", "Sn", "Ir", "Ir", "Sn", "Sn", "Ir", "Sn", "Sn", "Ir", "Ir", "Sn", "Sn", "Sn", "Sn", "Ir", "Si", "Si", "Si", "Si", "Si", "Si", "Ge", "Ge", "Ge", "Ge", "Ge", "Ge", "Si", "Si", "Si", "Si", "Si", "Si", "Ge", "Ge", "Ge", "Ge", "Ge", "Ge", "Si", "Si", "Si", "Si", "Si", "Si", "Ge", "Ge", "Ge", "Ge", "Ge", "Ge", "Si", "Si", "Si", "Si", "Si", "Si", "Ge", "Ge", "Ge", "Ge", "Ge", "Ge", "Si", "Si", "Si", "Si", "Si", "Si", "Ge", "Ge", "Ge", "Ge", "Ge", "Ge", "Si", "Si", "Si", "Si", "Si", "Si", "Ge", "Ge", "Ge", "Ge", "Ge", "Ge", "Si", "Si", "Si", "Si", "Si", "Si", "Ge", "Ge", "Ge", "Ge", "Ge", "Ge", "Si", "Si", "Si", "Si", "Si", "Si", "Ge", "Ge", "Ge", "Ge", "Ge", "Ge", "Si", "Si", "Si", "Si", "Si", "Si", "Ge", "Ge", "Ge", "Ge", "Ge", "Ge", "Ir", "Sn", "Sn", "Sn", "Sn", "Ir", "Ir", "Sn", "Sn", "Ir", "Ir", "Ir", "Sn", "Sn", "Sn", "Sn", "Sn", "Sn", "Ir", "Ir", "Ir", "Sn", "Sn", "Sn", "Sn", "Sn", "Sn", "Ir", "Ir", "Ir", "Sn", "Sn", "Sn", "Sn", "Sn", "Sn", "Ir", "Ir", "Ir", "Sn", "Sn", "Sn", "Sn", "Sn", "Sn"], "cartesian_positions_angstrom": [[1.886, 10.796, -16.052], [2.032, 4.903, -16.053], [7.168, 2.846, -16.039], [4.592, 1.092, -16.038], [4.597, 3.908, -16.028], [7.164, 0.038, -16.027], [7.243, 8.743, -15.998], [4.518, 6.958, -15.998], [1.961, 7.853, -16.002], [5.829, 10.599, -14.024], [5.935, 5.102, -14.028], [0.576, 3.917, -13.904], [3.346, 0.018, -13.902], [0.852, 6.682, -13.792], [3.073, 9.016, -13.792], [3.208, 2.919, -13.779], [0.716, 1.023, -13.776], [5.887, 7.849, -13.691], [4.424, 7.879, -11.834], [7.342, 7.817, -11.833], [4.456, 0.084, -11.793], [7.304, 3.847, -11.794], [7.056, 0.033, -11.706], [4.709, 3.902, -11.706], [3.948, 5.886, -10.509], [7.818, 9.812, -10.509], [4.102, 9.84, -10.428], [7.662, 5.854, -10.429], [7.695, 1.95, -10.345], [4.068, 1.986, -10.347], [1.909, 5.874, -9.182], [2.014, 9.818, -9.182], [1.961, 1.964, -9.146], [5.803, 5.898, -8.946], [5.961, 9.796, -8.945], [5.881, 1.966, -8.823], [1.961, 7.845, -7.742], [1.986, 11.759, -7.716], [1.937, 3.93, -7.717], [5.882, 7.846, -7.572], [5.849, 3.96, -7.539], [5.914, 11.733, -7.538], [3.908, -0.007, -6.243], [3.862, 3.926, -6.237], [3.887, 7.846, -6.257], [0.059, -0.002, -6.236], [0.012, 3.931, -6.244], [0.034, 7.839, -6.256], [3.921, 1.96, -4.852], [3.921, 5.881, -4.852], [3.921, 9.802, -4.852], [0.0, 1.96, -4.852], [0.0, 5.881, -4.852], [0.0, 9.802, -4.852], [5.881, 9.802, -3.465], [5.881, 1.96, -3.465], [5.881, 5.881, -3.465], [1.96, 9.802, -3.465], [1.96, 1.96, -3.465], [1.96, 5.881, -3.465], [5.881, 0.0, -2.079], [5.881, 3.921, -2.079], [5.881, 7.841, -2.079], [1.96, 0.0, -2.079], [1.96, 3.921, -2.079], [1.96, 7.841, -2.079], [0.0, 7.841, -0.693], [0.0, 0.0, -0.693], [0.0, 3.921, -0.693], [3.921, 7.841, -0.693], [3.921, 0.0, -0.693], [3.921, 3.921, -0.693], [0.0, 9.802, 0.693], [0.0, 1.96, 0.693], [0.0, 5.881, 0.693], [3.921, 9.802, 0.693], [3.921, 1.96, 0.693], [3.921, 5.881, 0.693], [1.96, 5.881, 2.079], [1.96, 9.802, 2.079], [1.96, 1.96, 2.079], [5.881, 5.881, 2.079], [5.881, 9.802, 2.079], [5.881, 1.96, 2.079], [1.96, 7.841, 3.465], [1.96, 0.0, 3.465], [1.96, 3.921, 3.465], [5.881, 7.841, 3.465], [5.881, 0.0, 3.465], [5.881, 3.921, 3.465], [3.921, 3.921, 4.852], [3.921, 7.841, 4.852], [3.921, 0.0, 4.852], [7.841, 3.921, 4.852], [7.841, 7.841, 4.852], [7.841, 0.0, 4.852], [3.895, 5.884, 6.254], [3.91, 9.792, 6.242], [3.87, 1.962, 6.238], [7.867, 5.876, 6.254], [7.891, 9.797, 6.237], [7.851, 1.968, 6.242], [5.908, 9.768, 7.555], [5.852, 1.988, 7.555], [5.88, 5.877, 7.591], [1.937, 1.957, 7.705], [1.981, 9.795, 7.704], [1.959, 5.877, 7.723], [5.883, 11.758, 8.839], [5.955, 7.829, 8.957], [5.806, 3.923, 8.959], [1.962, 11.755, 9.134], [1.913, 3.905, 9.155], [2.007, 7.845, 9.155], [4.065, 0.029, 10.366], [7.698, 11.719, 10.366], [4.083, 7.854, 10.43], [7.678, 3.894, 10.431], [3.94, 3.891, 10.51], [7.819, 7.859, 10.509], [4.614, 1.927, 11.749], [7.139, 9.82, 11.749], [7.406, 1.887, 11.777], [4.347, 9.858, 11.778], [7.387, 5.859, 11.815], [4.368, 5.888, 11.817], [5.88, 5.873, 13.822], [0.728, 10.814, 13.9], [3.19, 0.934, 13.905], [3.102, 7.027, 13.903], [0.814, 4.724, 13.902], [0.592, 1.956, 14.026], [3.323, 9.791, 14.028], [5.945, 3.12, 14.107], [5.812, 8.63, 14.105], [1.957, 5.878, 16.092], [7.16, 9.82, 16.106], [4.597, 1.939, 16.107], [7.237, 6.775, 16.082], [4.519, 4.981, 16.082], [7.168, 0.879, 16.139], [4.586, 10.873, 16.14], [2.022, 2.93, 16.151], [1.889, 8.824, 16.151], [5.879, 5.881, 18.293], [0.648, 1.95, 18.31], [3.267, 9.81, 18.311], [5.857, 8.74, 18.263], [0.637, 4.835, 18.29], [3.247, 0.925, 18.31], [3.274, 6.922, 18.29], [5.898, 3.017, 18.263], [0.664, 10.831, 18.31], [1.956, 5.881, 20.456], [4.573, 1.986, 20.458], [7.18, 9.777, 20.458], [1.923, 8.761, 20.461], [4.543, 4.848, 20.455], [7.134, 0.939, 20.461], [7.21, 6.912, 20.457], [1.988, 2.998, 20.461], [4.618, 10.821, 20.462], [5.876, 5.882, 22.615], [0.643, 1.953, 22.617], [3.266, 9.811, 22.618], [5.855, 8.741, 22.651], [0.637, 4.836, 22.624], [3.243, 0.924, 22.604], [3.271, 6.926, 22.623], [5.895, 3.021, 22.65], [0.665, 10.836, 22.604]]}, "structure_relaxed_in_r2scan": {"lattice_angstrom": [[7.841, 0.0, 0.0], [0.0, 11.762, 0.0], [-0.007, -1.966, 40.789]], "species": ["Sn", "Sn", "Sn", "Sn", "Ir", "Ir", "Sn", "Sn", "Ir", "Sn", "Sn", "Ir", "Ir", "Sn", "Sn", "Sn", "Sn", "Ir", "Si", "Si", "Si", "Si", "Si", "Si", "Ge", "Ge", "Ge", "Ge", "Ge", "Ge", "Si", "Si", "Si", "Si", "Si", "Si", "Ge", "Ge", "Ge", "Ge", "Ge", "Ge", "Si", "Si", "Si", "Si", "Si", "Si", "Ge", "Ge", "Ge", "Ge", "Ge", "Ge", "Si", "Si", "Si", "Si", "Si", "Si", "Ge", "Ge", "Ge", "Ge", "Ge", "Ge", "Si", "Si", "Si", "Si", "Si", "Si", "Ge", "Ge", "Ge", "Ge", "Ge", "Ge", "Si", "Si", "Si", "Si", "Si", "Si", "Ge", "Ge", "Ge", "Ge", "Ge", "Ge", "Si", "Si", "Si", "Si", "Si", "Si", "Ge", "Ge", "Ge", "Ge", "Ge", "Ge", "Si", "Si", "Si", "Si", "Si", "Si", "Ge", "Ge", "Ge", "Ge", "Ge", "Ge", "Si", "Si", "Si", "Si", "Si", "Si", "Ge", "Ge", "Ge", "Ge", "Ge", "Ge", "Ir", "Sn", "Sn", "Sn", "Sn", "Ir", "Ir", "Sn", "Sn", "Ir", "Ir", "Ir", "Sn", "Sn", "Sn", "Sn", "Sn", "Sn", "Ir", "Ir", "Ir", "Sn", "Sn", "Sn", "Sn", "Sn", "Sn", "Ir", "Ir", "Ir", "Sn", "Sn", "Sn", "Sn", "Sn", "Sn", "Ir", "Ir", "Ir", "Sn", "Sn", "Sn", "Sn", "Sn", "Sn"], "cartesian_positions_angstrom": [[1.88, 10.784, -16.042], [2.042, 4.907, -16.042], [7.17, 2.85, -16.023], [4.593, 1.08, -16.022], [4.606, 3.895, -16.037], [7.158, 0.037, -16.036], [7.234, 8.744, -16.001], [4.53, 6.946, -16.002], [1.962, 7.845, -15.993], [5.837, 10.6, -14.013], [5.928, 5.092, -14.014], [0.584, 3.909, -13.901], [3.338, 0.019, -13.901], [0.862, 6.68, -13.779], [3.064, 9.009, -13.78], [3.2, 2.918, -13.79], [0.724, 1.013, -13.79], [5.882, 7.845, -13.683], [4.435, 7.874, -11.804], [7.328, 7.813, -11.804], [4.458, 0.062, -11.798], [7.303, 3.863, -11.799], [7.062, 0.01, -11.706], [4.701, 3.915, -11.706], [3.939, 5.884, -10.498], [7.823, 9.802, -10.499], [4.101, 9.832, -10.421], [7.661, 5.854, -10.422], [7.687, 1.953, -10.358], [4.076, 1.972, -10.358], [1.906, 5.873, -9.164], [2.015, 9.813, -9.164], [1.961, 1.962, -9.14], [5.802, 5.891, -8.944], [5.961, 9.794, -8.944], [5.881, 1.962, -8.821], [1.961, 7.842, -7.735], [1.987, 11.756, -7.714], [1.934, 3.928, -7.714], [5.881, 7.843, -7.575], [5.844, 3.956, -7.542], [5.918, 11.729, -7.542], [3.914, -0.007, -6.243], [3.864, 3.922, -6.234], [3.892, 7.845, -6.254], [0.057, -0.0, -6.234], [0.007, 3.928, -6.243], [0.029, 7.838, -6.255], [3.921, 1.96, -4.852], [3.921, 5.881, -4.852], [3.921, 9.802, -4.852], [0.0, 1.96, -4.852], [0.0, 5.881, -4.852], [0.0, 9.802, -4.852], [5.881, 9.802, -3.465], [5.881, 1.96, -3.465], [5.881, 5.881, -3.465], [1.96, 9.802, -3.465], [1.96, 1.96, -3.465], [1.96, 5.881, -3.465], [5.881, 0.0, -2.079], [5.881, 3.921, -2.079], [5.881, 7.841, -2.079], [1.96, 0.0, -2.079], [1.96, 3.921, -2.079], [1.96, 7.841, -2.079], [0.0, 7.841, -0.693], [0.0, 0.0, -0.693], [0.0, 3.921, -0.693], [3.921, 7.841, -0.693], [3.921, 0.0, -0.693], [3.921, 3.921, -0.693], [0.0, 9.802, 0.693], [0.0, 1.96, 0.693], [0.0, 5.881, 0.693], [3.921, 9.802, 0.693], [3.921, 1.96, 0.693], [3.921, 5.881, 0.693], [1.96, 5.881, 2.079], [1.96, 9.802, 2.079], [1.96, 1.96, 2.079], [5.881, 5.881, 2.079], [5.881, 9.802, 2.079], [5.881, 1.96, 2.079], [1.96, 7.841, 3.465], [1.96, 0.0, 3.465], [1.96, 3.921, 3.465], [5.881, 7.841, 3.465], [5.881, 0.0, 3.465], [5.881, 3.921, 3.465], [3.921, 3.921, 4.852], [3.921, 7.841, 4.852], [3.921, 0.0, 4.852], [7.841, 3.921, 4.852], [7.841, 7.841, 4.852], [7.841, 0.0, 4.852], [3.892, 5.884, 6.254], [3.911, 9.794, 6.243], [3.864, 1.961, 6.237], [7.868, 5.877, 6.254], [7.897, 9.8, 6.237], [7.85, 1.967, 6.243], [5.914, 9.771, 7.547], [5.846, 1.988, 7.548], [5.88, 5.879, 7.586], [1.933, 1.963, 7.71], [1.986, 9.794, 7.71], [1.959, 5.879, 7.724], [5.879, 11.76, 8.836], [5.958, 7.836, 8.952], [5.8, 3.922, 8.953], [1.959, 11.759, 9.14], [1.904, 3.914, 9.153], [2.012, 7.843, 9.153], [4.07, 0.027, 10.369], [7.687, 11.729, 10.369], [4.09, 7.857, 10.427], [7.668, 3.898, 10.428], [3.931, 3.899, 10.494], [7.826, 7.857, 10.494], [4.598, 1.944, 11.75], [7.157, 9.811, 11.75], [7.403, 1.902, 11.787], [4.351, 9.853, 11.787], [7.37, 5.862, 11.794], [4.385, 5.894, 11.794], [5.877, 5.878, 13.812], [0.731, 10.826, 13.92], [3.183, 0.929, 13.92], [3.097, 7.034, 13.897], [0.816, 4.721, 13.897], [0.598, 1.948, 14.039], [3.314, 9.807, 14.038], [5.935, 3.117, 14.082], [5.819, 8.639, 14.082], [1.956, 5.878, 16.087], [7.154, 9.828, 16.114], [4.6, 1.928, 16.114], [7.225, 6.782, 16.08], [4.529, 4.974, 16.081], [7.163, 0.896, 16.133], [4.59, 10.86, 16.133], [2.031, 2.939, 16.144], [1.881, 8.818, 16.143], [5.876, 5.88, 18.291], [0.655, 1.958, 18.302], [3.255, 9.802, 18.302], [5.864, 8.738, 18.268], [0.633, 4.841, 18.272], [3.238, 0.914, 18.298], [3.277, 6.917, 18.272], [5.888, 3.021, 18.268], [0.672, 10.844, 18.298], [1.955, 5.88, 20.435], [4.548, 1.971, 20.439], [7.203, 9.789, 20.439], [1.926, 8.748, 20.448], [4.527, 4.832, 20.438], [7.132, 0.934, 20.449], [7.224, 6.928, 20.438], [1.984, 3.012, 20.448], [4.618, 10.826, 20.449], [5.875, 5.881, 22.583], [0.652, 1.96, 22.603], [3.257, 9.801, 22.604], [5.861, 8.739, 22.613], [0.641, 4.848, 22.608], [3.238, 0.917, 22.587], [3.268, 6.913, 22.609], [5.889, 3.022, 22.611], [0.672, 10.843, 22.587]]}}, {"contact_face": "(100)", "contact_strains_percent": [-2.6, -2.6], "area_angstrom2": 76.9, "formula": "Ge45Ir18Si40Sn39", "electron_barrier_eV": 0.94, "hole_barrier_eV": 0.09, "interface_energy_J_per_m2": 0.88, "k_mesh": [4, 4, 1], "largest_force_eV_per_angstrom": 0.076, "relaxation_settled": true, "thickest_mixed_layer_angstrom": 2.0, "contact_atoms": 57, "contact_atoms_over_3.6_angstrom_from_the_semiconductors": 37, "structure_from_the_learned_potential": {"lattice_angstrom": [[3.921, 7.841, 0.0], [-7.841, 3.921, 0.0], [1.17, 1.057, 39.953]], "species": ["Sn", "Sn", "Sn", "Sn", "Sn", "Sn", "Sn", "Sn", "Ir", "Ir", "Ir", "Ir", "Ge", "Sn", "Sn", "Sn", "Sn", "Sn", "Sn", "Sn", "Ir", "Ge", "Ge", "Ge", "Ge", "Si", "Si", "Si", "Si", "Si", "Ge", "Ge", "Ge", "Ge", "Ge", "Si", "Si", "Si", "Si", "Si", "Ge", "Ge", "Ge", "Ge", "Ge", "Si", "Si", "Si", "Si", "Si", "Ge", "Ge", "Ge", "Ge", "Ge", "Si", "Si", "Si", "Si", "Si", "Ge", "Ge", "Ge", "Ge", "Ge", "Si", "Si", "Si", "Si", "Si", "Ge", "Ge", "Ge", "Ge", "Ge", "Si", "Si", "Si", "Si", "Si", "Ge", "Ge", "Ge", "Ge", "Ge", "Si", "Si", "Si", "Si", "Si", "Ge", "Ge", "Ge", "Ge", "Ge", "Si", "Si", "Si", "Si", "Si", "Ge", "Ge", "Ge", "Ge", "Ir", "Ge", "Sn", "Sn", "Sn", "Sn", "Sn", "Sn", "Sn", "Sn", "Ir", "Ir", "Ir", "Ir", "Sn", "Sn", "Sn", "Sn", "Sn", "Sn", "Sn", "Sn", "Ir", "Ir", "Ir", "Ir", "Sn", "Sn", "Sn", "Sn", "Sn", "Sn", "Sn", "Sn", "Ir", "Ir", "Ir", "Ir"], "cartesian_positions_angstrom": [[1.172, 7.805, -15.927], [-2.764, 9.763, -15.837], [-3.677, 2.913, -15.816], [0.245, 0.972, -15.81], [-1.744, 6.727, -15.792], [2.159, 4.833, -15.775], [-4.656, 5.817, -15.711], [-0.726, 3.835, -15.706], [-0.773, 8.771, -14.282], [3.046, 6.879, -14.216], [-2.661, 4.731, -14.009], [1.24, 2.909, -14.002], [1.009, 7.668, -12.878], [-2.668, 9.97, -12.629], [-1.926, 6.94, -12.595], [0.024, 0.94, -12.595], [-4.768, 5.537, -12.506], [-3.588, 2.677, -12.487], [2.124, 5.021, -12.477], [-0.647, 4.098, -12.14], [0.075, 6.486, -10.817], [-0.143, 2.112, -10.277], [-3.928, 9.061, -10.232], [0.064, 8.982, -10.206], [-3.912, 6.525, -10.161], [1.764, 5.959, -9.216], [-1.682, 6.004, -9.222], [-1.926, 9.668, -8.988], [-5.943, 6.003, -8.98], [-2.012, 1.887, -8.875], [-1.974, 4.015, -7.736], [-5.869, 3.917, -7.717], [1.865, 4.044, -7.628], [2.034, 7.752, -7.578], [-1.933, 7.774, -7.55], [0.044, 7.829, -6.219], [-3.91, 3.943, -6.292], [-3.961, 7.846, -6.26], [0.056, -0.015, -6.236], [-0.068, 3.936, -6.246], [-3.921, 1.96, -4.852], [-3.921, 5.881, -4.852], [-3.921, 9.802, -4.852], [0.0, 1.96, -4.852], [0.0, 5.881, -4.852], [1.96, 5.881, -3.465], [-1.96, 1.96, -3.465], [-1.96, 5.881, -3.465], [-1.96, 9.802, -3.465], [-5.881, 5.881, -3.465], [1.96, 7.841, -2.079], [-1.96, 3.921, -2.079], [-1.96, 7.841, -2.079], [-5.881, 3.921, -2.079], [1.96, 3.921, -2.079], [-3.921, 7.841, -0.693], [0.0, 0.0, -0.693], [0.0, 3.921, -0.693], [0.0, 7.841, -0.693], [-3.921, 3.921, -0.693], [-3.921, 9.802, 0.693], [0.0, 1.96, 0.693], [0.0, 5.881, 0.693], [-3.921, 1.96, 0.693], [-3.921, 5.881, 0.693], [-1.96, 5.881, 2.079], [-1.96, 9.802, 2.079], [-5.881, 5.881, 2.079], [1.96, 5.881, 2.079], [-1.96, 1.96, 2.079], [-1.96, 7.841, 3.465], [-5.881, 3.921, 3.465], [1.96, 3.921, 3.465], [1.96, 7.841, 3.465], [-1.96, 3.921, 3.465], [0.0, 3.921, 4.852], [0.0, 7.841, 4.852], [-3.921, 3.921, 4.852], [-3.921, 7.841, 4.852], [0.0, 0.0, 4.852], [0.002, 5.865, 6.256], [-3.912, 1.957, 6.234], [-3.919, 5.88, 6.225], [-3.919, 9.818, 6.252], [-0.014, 1.957, 6.256], [-1.942, 9.851, 7.624], [-5.869, 5.916, 7.617], [-1.979, 5.812, 7.631], [-1.982, 1.898, 7.663], [1.964, 5.918, 7.668], [-1.917, 7.831, 8.901], [-5.848, 3.993, 9.024], [-5.827, 7.866, 9.029], [-2.071, 3.834, 9.052], [1.89, 7.822, 9.149], [-0.017, 3.922, 10.302], [-3.798, 7.828, 10.352], [-7.801, 3.906, 10.414], [-0.147, 7.987, 10.541], [-4.025, 3.733, 10.632], [-3.184, 9.777, 11.632], [-0.605, 5.829, 11.634], [-3.171, 5.885, 11.65], [0.076, 2.009, 11.721], [-0.667, 9.731, 12.018], [-2.266, 2.166, 12.524], [-4.532, 9.658, 14.106], [-6.349, 6.16, 14.192], [0.326, 5.062, 14.188], [-0.536, 8.065, 14.203], [-3.402, 6.763, 14.231], [-5.652, 3.098, 14.257], [-2.421, 3.926, 14.488], [-1.138, 0.819, 14.526], [-2.593, 8.826, 15.862], [1.326, 6.91, 15.861], [-4.458, 4.873, 15.914], [-0.432, 2.974, 16.012], [-4.514, 9.829, 17.523], [-0.602, 7.864, 17.527], [-5.483, 2.919, 17.536], [-3.515, 6.88, 17.564], [0.443, 4.955, 17.599], [-6.388, 5.864, 17.61], [-1.55, 1.002, 17.603], [-2.504, 3.937, 17.618], [-7.427, 3.909, 19.205], [-3.525, 1.971, 19.199], [-5.447, 7.87, 19.217], [-1.55, 5.917, 19.203], [-6.441, 5.897, 20.848], [-1.547, 0.991, 20.85], [-2.532, 3.945, 20.864], [-5.468, 2.955, 20.878], [-4.48, 9.81, 20.877], [0.416, 4.925, 20.849], [-0.575, 7.861, 20.866], [-3.501, 6.884, 20.87], [-2.538, 8.81, 22.556], [1.379, 6.843, 22.512], [-4.477, 4.95, 22.526], [-0.546, 2.99, 22.494]]}, "structure_relaxed_in_r2scan": {"lattice_angstrom": [[3.921, 7.841, 0.0], [-7.841, 3.921, 0.0], [1.149, 1.047, 39.916]], "species": ["Sn", "Sn", "Sn", "Sn", "Sn", "Sn", "Sn", "Sn", "Ir", "Ir", "Ir", "Ir", "Ge", "Sn", "Sn", "Sn", "Sn", "Sn", "Sn", "Sn", "Ir", "Ge", "Ge", "Ge", "Ge", "Si", "Si", "Si", "Si", "Si", "Ge", "Ge", "Ge", "Ge", "Ge", "Si", "Si", "Si", "Si", "Si", "Ge", "Ge", "Ge", "Ge", "Ge", "Si", "Si", "Si", "Si", "Si", "Ge", "Ge", "Ge", "Ge", "Ge", "Si", "Si", "Si", "Si", "Si", "Ge", "Ge", "Ge", "Ge", "Ge", "Si", "Si", "Si", "Si", "Si", "Ge", "Ge", "Ge", "Ge", "Ge", "Si", "Si", "Si", "Si", "Si", "Ge", "Ge", "Ge", "Ge", "Ge", "Si", "Si", "Si", "Si", "Si", "Ge", "Ge", "Ge", "Ge", "Ge", "Si", "Si", "Si", "Si", "Si", "Ge", "Ge", "Ge", "Ge", "Ir", "Ge", "Sn", "Sn", "Sn", "Sn", "Sn", "Sn", "Sn", "Sn", "Ir", "Ir", "Ir", "Ir", "Sn", "Sn", "Sn", "Sn", "Sn", "Sn", "Sn", "Sn", "Ir", "Ir", "Ir", "Ir", "Sn", "Sn", "Sn", "Sn", "Sn", "Sn", "Sn", "Sn", "Ir", "Ir", "Ir", "Ir"], "cartesian_positions_angstrom": [[1.159, 7.803, -15.898], [-2.763, 9.785, -15.815], [-3.678, 2.899, -15.79], [0.236, 0.99, -15.799], [-1.739, 6.738, -15.779], [2.166, 4.851, -15.762], [-4.661, 5.827, -15.715], [-0.718, 3.858, -15.702], [-0.783, 8.768, -14.23], [3.039, 6.924, -14.186], [-2.665, 4.736, -14.025], [1.242, 2.923, -14.011], [1.046, 7.698, -12.845], [-2.696, 9.942, -12.601], [-1.88, 6.909, -12.602], [0.136, 0.924, -12.578], [-4.72, 5.605, -12.498], [-3.626, 2.729, -12.447], [2.112, 5.035, -12.478], [-0.644, 4.075, -12.153], [0.086, 6.481, -10.822], [-0.148, 2.113, -10.265], [-3.944, 9.029, -10.177], [0.071, 8.968, -10.187], [-3.904, 6.501, -10.092], [1.755, 5.948, -9.195], [-1.667, 5.994, -9.209], [-1.916, 9.664, -8.98], [-5.949, 5.987, -8.954], [-2.014, 1.887, -8.856], [-1.969, 4.016, -7.729], [-5.878, 3.902, -7.706], [1.853, 4.046, -7.621], [2.029, 7.74, -7.574], [-1.936, 7.756, -7.545], [0.042, 7.826, -6.21], [-3.911, 3.942, -6.289], [-3.964, 7.845, -6.256], [0.051, -0.018, -6.228], [-0.073, 3.932, -6.233], [-3.921, 1.96, -4.852], [-3.921, 5.881, -4.852], [-3.921, 9.802, -4.852], [0.0, 1.96, -4.852], [0.0, 5.881, -4.852], [1.96, 5.881, -3.465], [-1.96, 1.96, -3.465], [-1.96, 5.881, -3.465], [-1.96, 9.802, -3.465], [-5.881, 5.881, -3.465], [1.96, 7.841, -2.079], [-1.96, 3.921, -2.079], [-1.96, 7.841, -2.079], [-5.881, 3.921, -2.079], [1.96, 3.921, -2.079], [-3.921, 7.841, -0.693], [0.0, 0.0, -0.693], [0.0, 3.921, -0.693], [0.0, 7.841, -0.693], [-3.921, 3.921, -0.693], [-3.921, 9.802, 0.693], [0.0, 1.96, 0.693], [0.0, 5.881, 0.693], [-3.921, 1.96, 0.693], [-3.921, 5.881, 0.693], [-1.96, 5.881, 2.079], [-1.96, 9.802, 2.079], [-5.881, 5.881, 2.079], [1.96, 5.881, 2.079], [-1.96, 1.96, 2.079], [-1.96, 7.841, 3.465], [-5.881, 3.921, 3.465], [1.96, 3.921, 3.465], [1.96, 7.841, 3.465], [-1.96, 3.921, 3.465], [0.0, 3.921, 4.852], [0.0, 7.841, 4.852], [-3.921, 3.921, 4.852], [-3.921, 7.841, 4.852], [0.0, 0.0, 4.852], [0.005, 5.867, 6.254], [-3.903, 1.958, 6.229], [-3.916, 5.88, 6.226], [-3.916, 9.82, 6.249], [-0.008, 1.96, 6.252], [-1.933, 9.849, 7.609], [-5.866, 5.92, 7.612], [-1.971, 5.821, 7.628], [-1.969, 1.905, 7.656], [1.97, 5.922, 7.655], [-1.918, 7.838, 8.903], [-5.834, 3.988, 9.011], [-5.819, 7.876, 9.013], [-2.056, 3.845, 9.054], [1.889, 7.83, 9.141], [0.014, 3.944, 10.301], [-3.813, 7.836, 10.353], [-7.796, 3.889, 10.388], [-0.141, 7.992, 10.516], [-4.007, 3.736, 10.594], [-3.146, 9.784, 11.603], [-0.609, 5.857, 11.62], [-3.177, 5.87, 11.632], [0.087, 2.001, 11.664], [-0.639, 9.745, 12.01], [-2.241, 2.114, 12.472], [-4.539, 9.685, 14.073], [-6.397, 6.11, 14.15], [0.401, 5.044, 14.193], [-0.554, 8.031, 14.21], [-3.494, 6.793, 14.22], [-5.621, 3.06, 14.273], [-2.45, 3.912, 14.433], [-1.215, 0.834, 14.574], [-2.615, 8.819, 15.864], [1.319, 6.909, 15.908], [-4.46, 4.88, 15.902], [-0.466, 3.011, 15.992], [-4.524, 9.825, 17.535], [-0.613, 7.876, 17.526], [-5.5, 2.933, 17.533], [-3.526, 6.883, 17.571], [0.436, 4.953, 17.622], [-6.406, 5.887, 17.599], [-1.552, 1.017, 17.623], [-2.523, 3.937, 17.596], [-7.428, 3.927, 19.185], [-3.539, 1.981, 19.16], [-5.45, 7.864, 19.207], [-1.563, 5.918, 19.176], [-6.451, 5.9, 20.833], [-1.568, 0.994, 20.838], [-2.551, 3.948, 20.843], [-5.477, 2.949, 20.874], [-4.481, 9.814, 20.853], [0.404, 4.915, 20.843], [-0.58, 7.87, 20.842], [-3.511, 6.885, 20.87], [-2.538, 8.817, 22.563], [1.368, 6.843, 22.482], [-4.495, 4.943, 22.522], [-0.579, 2.978, 22.493]]}}], "notes_on_the_results": {"notes": ["at hole barriers under 0.13 eV the Fermi level is inside r²SCAN's own valence band, whose holes may hold the barrier up", "in 1 of its 3 cells the two crystals have mixed, so the interface isn't abrupt: the barrier there is that of the mixed layer found, and not of the contact's own crystal and face, and the interface energy includes the heat of that reaction, as far as this thin cell and short search let it go", "the search could add or remove atoms at the chemical potentials given, as if from a reservoir, and the interface energy includes what that gained; had the two crystals been their only source, with pure elements left over, the same cells would give 0.82 J/m², or less if those elements reacted in turn"]}, "run_times": ["structure search with the learned potential PET-MAD, 3 runs (142 to 172 atoms): 505 to 998 s each on 16 vCPUs (AMD EPYC).", "r²SCAN relaxation in our DFT code, 3 runs (142 to 172 atoms): 141 to 557 s each on 16 vCPUs (AMD EPYC, Intel Xeon).", "r²SCAN single point in our DFT code (172 atoms): 827 s on 16 vCPUs (AMD EPYC).", "r²SCAN single point in our DFT code, 2 runs (142 to 171 atoms): 196 to 226 s each on 16 vCPUs (AMD EPYC)."]}